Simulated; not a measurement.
{"formula": "C10H12I8N2Te", "space_group": "C2/c", "property": "relaxed structure and formation energy", "method": {"name": "r²SCAN+rVV10", "program": "dft", "known_error": "On molecular and organic crystals with hydrogen in our tests, none with a Hubbard U, it put 14 formation energies 0.1 eV per atom below their measured enthalpies, and made volumes 5% too small, on average. Its competing phases and elements may have used any of our builds. Put on one zero, their energies agreed within 0.13 meV per atom in nine of ten, but about one magnetic run in fifty ended in another state."}, "notes": ["The values with spin–orbit coupling rest on a further run, with no atom moved. All the others leave it out.", "The hull is built from a list of measured and predicted phases of these elements, in the same method. Most of those were relaxed by a learned potential and then loosely by DFT, which in a few left the potential's cell as it was.", "The formation energy leaves out zero-point energy, which matters with so much hydrogen, and in our tests those of compounds rich in N–H bonds lay 0.06 to 0.19 eV per atom below their measured enthalpies.", "An organic compound can lie far above the hull and still keep, since its bonds change only over high barriers.", "The groups are judged by their atoms' distances, and leave out bonds to metals.", "A label such as C1 counts that element's sites, in the structure's order.", "Our list of phases has no other structure of this formula, so none was compared.", "The gap in r²SCAN+rVV10 is typically 20 to 30% too narrow, by our tests.", "With spin–orbit coupling a gap in r²SCAN+rVV10 is usually too narrow, so it needn't be nearer the real one than the gap without."], "caution": "Some of these results are doubtful; see the notes after them.", "values": {"formation_energy_eV_per_atom": -0.106, "energy_above_hull_meV_per_atom": 137, "cohesive_energy_eV_per_atom": 4.01, "band_gap_eV": 1.23, "gap_is_direct": true, "least_direct_gap_eV": 1.23, "density_g_per_cm3": 3.39, "volume_Å3_per_atom": 19.33, "magnetic_order": "none", "formation_energy_with_spin_orbit_eV_per_atom": -0.103, "band_gap_with_spin_orbit_eV": 1.05, "least_direct_gap_with_spin_orbit_eV": 1.07, "covalent_groups_of_non_metals_per_formula_unit": {"C5H6N": 2, "TeI6": 1, "I2": 1}, "dimensions_of_bonding": 1, "is_polar": false, "nearest_neighbours_Å": {"H–N": 1.02, "C–H": 1.08, "H–I": 2.84, "I–I": 2.84, "Te–I": 2.87}, "neighbours": {"C1 and C3": "1 H at 1.08 Å, 1 N at 1.34 Å and 1 C at 1.38 Å (N–C–C 119°)", "C2, C4 and C5": "1 H at 1.08 Å and 2 C at 1.38 to 1.39 Å (C–C–C 119 to 120°)", "H1, H3, H4, H5 and H6": "1 C at 1.08 Å", "H2": "1 N at 1.02 Å, facing 1 I at 2.84 Å (N–H···I 139°)", "N": "1 H at 1.02 Å and 2 C at 1.34 Å (C–N–C 123°)", "Te": "6 I (2 at 2.87, 2 at 2.94 and 2 at 3.05 Å) [TeI₆ octahedron]", "I1": "1 H at 2.84 Å (bonded to another atom) and 1 Te at 2.94 Å", "I2": "1 Te at 2.87 Å", "I3": "1 Te at 3.05 Å and 1 I at 3.20 Å (Te–I–I 165°)", "I4": "2 I at 2.84 and 3.20 Å (172° apart)"}, "lowest_mixture_of_other_formulas": [{"formula": "C", "share_of_atoms": 0.273}, {"formula": "NH4I3", "space_group": "Pnma", "share_of_atoms": 0.242, "formation_energy_eV_per_atom": -0.387, "structure_is_from": "the Materials Project"}, {"formula": "NH4I", "space_group": "P4/nmm", "share_of_atoms": 0.182, "formation_energy_eV_per_atom": -0.499, "structure_is_from": "the Materials Project"}, {"formula": "CH4", "space_group": "I-43m", "share_of_atoms": 0.151, "formation_energy_eV_per_atom": -0.258, "structure_is_from": "the Materials Project"}, {"formula": "TeI4", "space_group": "Pnma", "share_of_atoms": 0.151, "formation_energy_eV_per_atom": -0.13, "structure_is_from": "the Materials Project"}], "energy_above_that_mixture_meV_per_atom": 137}, "structure": {"cell": {"a": 18.178, "b": 10.012, "c": 14.674, "beta": 107.21}, "sites": [["C", "8f", 0.0534, 0.1934, 0.1163], ["C", "8f", 0.0929, 0.0751, 0.1422], ["C", "8f", 0.1691, 0.3065, 0.124], ["C", "8f", 0.1724, 0.0738, 0.1601], ["C", "8f", 0.2109, 0.1905, 0.1505], ["H", "8f", -0.0083, 0.2037, 0.1014], ["H", "8f", 0.0632, 0.3924, 0.0905], ["H", "8f", 0.0613, -0.0143, 0.1483], ["H", "8f", 0.1939, 0.4019, 0.1144], ["H", "8f", 0.2041, -0.0186, 0.1806], ["H", "8f", 0.2274, 0.3077, 0.8372], ["N", "8f", 0.0925, 0.3044, 0.1085], ["Te", "4e", 0, 0.6688, 0.25], ["I", "8f", 0.0917, 0.3288, 0.615], ["I", "8f", 0.1, 0.4664, 0.3583], ["I", "8f", 0.1037, 0.1193, 0.8735], ["I", "8f", 0.2041, 0.1416, 0.4522]], "relaxed_in": "r²SCAN+rVV10", "before_relaxation": {"source": "a measured one from the Crystallography Open Database", "space_group": "C2/c", "cell": {"a": 18.147, "b": 10.288, "c": 14.891, "beta": 107.66}, "sites": [["C", "8f", 0.0559, 0.1873, 0.1175], ["C", "8f", 0.0965, 0.0841, 0.1438], ["C", "8f", 0.1684, 0.3027, 0.1226], ["C", "8f", 0.1724, 0.0877, 0.16], ["C", "8f", 0.2077, 0.1958, 0.1491], ["H", "8f", 0.0025, 0.1846, 0.1054], ["H", "8f", 0.0647, 0.3711, 0.0915], ["H", "8f", 0.0726, 0.0067, 0.1514], ["H", "8f", 0.1932, 0.3789, 0.1144], ["H", "8f", 0.2013, 0.0126, 0.1795], ["H", "8f", 0.239, 0.3041, 0.8396], ["N", "8f", 0.0914, 0.301, 0.1074], ["Te", "4e", 0, 0.677, 0.25], ["I", "8f", 0.0969, 0.3161, 0.6247], ["I", "8f", 0.0979, 0.4844, 0.3628], ["I", "8f", 0.1004, 0.1113, 0.8701], ["I", "8f", 0.2053, 0.146, 0.4552]]}}, "measured": ["Measured at 170 K: a = 18.147 Å, b = 10.288 Å, c = 14.891 Å and β = 107.66° (Faoro et al., Journal of Organometallic Chemistry, 2010; COD 4038988). The relaxed volume is 3.7% smaller. In the measured cell, the relaxed fractional coordinates put every atom but H within 0.21 Å of its measured place, and every H within 0.33 Å. A measured place of H is often rough, above all where it was found with X-rays, which hardly see H and put it too near the atom that it is bonded to."], "notes_on_the_results": {"notes": ["DFT reaches this structure both by itself and after a learned potential has taken the relaxation's first steps. No distortion of lower symmetry was looked for, except any that an order of spins or orbitals brings, so the crystal may be unstable against one.", "The strongest bonds, judged by their lengths, form chains and separate C₅H₆N groups, and the shortest contact between those is H–I at 2.84 Å. Between atoms other than H it is N–I at 3.67 Å.", "The formation energy is relative to graphite, H₂ molecules, N₂ molecules, trigonal Te and solid I₂.", "No moments survive from a start with parallel spins.", "The band gap is direct, at a point near k = (0, 0.33, 0). Here k is in the reciprocal axes of the conventional cell.", "Its band edges weren't searched for again with spin–orbit coupling, so its gap with that may be too wide."]}, "run_times": {"relaxation_and_ground_state": ["The learned potential PET-MAD, first guess at the structure, which DFT may not use (66 atoms): 19 s on 4 vCPUs (Intel Xeon).", "r²SCAN+rVV10 single point, 3 runs (66 atoms): from 14 s (9 k-points) to 23 s (15 k-points, spin-polarised) on 16 vCPUs, summing to 60 s.", "r²SCAN+rVV10 relaxation, 3 runs (66 atoms): from 39 s (9 k-points, 11 steps) to 83 s (15 k-points, 11 steps) on 16 vCPUs (Intel Xeon), summing to 2.8 min.", "r²SCAN+rVV10 single point with band energies, 2 runs (66 atoms, 15 k-points): 34 s (bands at 45 k-points) and 45 s (bands at 19 k-points) on 16 vCPUs.", "r²SCAN+rVV10+SOC single point with band energies (66 atoms, 9 k-points, bands at 11 k-points): 97 s on 16 vCPUs (Intel Xeon).", "Together these used 1.8 vCPU-hours."]}}